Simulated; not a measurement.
{"formula": "LaCu2Sn2", "space_group": "P4/nmm", "property": "electric field gradients and quadrupole couplings", "method": {"name": "r²SCAN", "program": "dft", "known_error": "In our tests on 74 crystals, 83 quadrupole couplings of various elements lay typically 10% from the measured ones, and within 25% four times in five, though small ones can be far off."}, "notes": ["The gradients are for atoms at rest. Vzz is the tensor's principal value of largest size. A coupling is the size of eQVzz/h, for the isotope's tabulated quadrupole moment Q (Stone, IAEA, INDC(NDS)-0833, 2021). A site's number counts its element's sites in the structure's order.", "Spin–orbit coupling is left out, which can move the gradients at and beside Sn. In our tests it moved some heavy elements' by next to nothing, and Bi's in Bi₂Se₃ by over half."], "caution": "Some of these results are doubtful; see the notes after them.", "structure": {"origin_choice": 2, "cell": {"a": 4.51, "c": 10.561}, "sites": [["La", "2c", 0.25, 0.25, 0.2389], ["Cu", "2a", 0.75, 0.25, 0], ["Cu", "2c", 0.25, 0.25, 0.6333], ["Sn", "2b", 0.75, 0.25, 0.5], ["Sn", "2c", 0.25, 0.25, 0.875]], "relaxed_in": "r²SCAN", "starting_structure": "a measured one from the Crystallography Open Database"}, "values": {"sites": {"La": {"Vzz_1e21_V_per_m2": 4.07, "asymmetry": 0.0, "isotope": "139La", "quadrupole_coupling_size_MHz": 20.3, "highest_NQR_line_MHz": 4.35}, "Cu1": {"Vzz_1e21_V_per_m2": -1.38, "asymmetry": 0.0, "Vzz_axis": "along c", "isotope": "63Cu", "quadrupole_coupling_size_MHz": 7.33, "highest_NQR_line_MHz": 3.67}, "Cu2": {"Vzz_1e21_V_per_m2": -0.46, "asymmetry": 0.0, "Vzz_axis": "along c (towards a neighbouring Sn)", "isotope": "63Cu", "quadrupole_coupling_size_MHz": 2.45, "highest_NQR_line_MHz": 1.22}, "Sn1": {"Vzz_1e21_V_per_m2": -18.1, "asymmetry": 0.0}, "Sn2": {"Vzz_1e21_V_per_m2": 2.3, "asymmetry": 0.0}}}, "ground_state": {"method": "r²SCAN", "program": "dft", "energy_above_hull_meV_per_atom": 0, "magnetic_order": "none"}, "notes_on_the_results": {"notes": ["At Cu2, a coarser mesh of k-points changes the gradient by 18%.", "By Löwdin's projections, Cu1's d orbitals hold 9.74 electrons, and dxy + dx²−y² − (dxz + dyz)/2 − dz² is +0.01, with z along the axis of Vzz; Cu2's d orbitals hold 9.73 electrons, and dxy + dx²−y² − (dxz + dyz)/2 − dz² is 0.00, with z along the axis of Vzz. These counts move charge from anions to cations, so they compare only between sites with like neighbours, and to about 0.03 electron. A positive imbalance makes Vzz more positive, but uneven p orbitals, which aren't counted, often outweigh it.", "At La, Sn1 and Sn2, a coarser mesh of k-points may change the gradient by up to a quarter, or by 0.04 × 10²¹ V/m² where it is small.", "The remaining notes are on the crystal's structure and ground state.", "Learned potentials relaxed some other structures of this formula and put them higher, and DFT didn't calculate them, so one may still be lower."]}, "run_times": {"this_property": ["r²SCAN single point with electric field gradients (10 atoms, 1,960 k-points): 25 s on 16 vCPUs (Intel Xeon).", "r²SCAN single point with electric field gradients (10 atoms, 864 k-points): 52 s on 4 vCPUs (Intel Xeon).", "r²SCAN single point (10 atoms, 384 k-points): 49 s on 4 vCPUs (Intel Xeon).", "Together these used 13 vCPU-minutes."]}}